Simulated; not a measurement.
{"formula": "MgAl2S4", "space_group": "R-3m", "property": "refractive index and optical absorption", "method": {"name": "r²SCAN+rVV10 by independent particles, moved to HSE06's gap, without excitons, local fields, phonons or spin–orbit coupling", "program": "dft", "known_error": "In our tests on 54 crystals with direct gaps over 1.2 eV, it missed the refractive index measured below the gap by 3% on average, while Abbe numbers were about a quarter too high, and absorption near the edge was often only half the measured."}, "notes": ["Local fields would lower the index and the absorption most for light polarised perpendicular to its layers. In our tests on four layered semiconductors, that index less the one within the layers was 0.2 to 0.6 too high, so a large birefringence may be half the real one, and a small one many times too small or of the wrong sign.", "The onsets share the error of HSE06's gap. In our tests on 150 semiconductors to which it gave 1 to 4 eV, HSE06 missed the measured gap by 0.3 eV on average, and was up to about 1 eV too narrow in ionic ones.", "The remaining notes are on the crystal's structure and ground state.", "The gap in r²SCAN+rVV10 is typically 20 to 30% too narrow, by our tests."], "values": {"refractive_index_at_long_wavelengths": 2.17, "electronic_permittivity": 4.73, "refractive_index_at_589_nm": 2.25, "refractive_index_at_589_nm_by_polarisation": {"across c": 2.22, "along c": 2.29}, "birefringence_at_long_wavelengths": 0.054, "birefringence_at_589_nm": 0.066, "abbe_number": 23, "onset_of_direct_absorption_at_1_per_μm_eV": 4.21, "onset_above_band_gap_eV": 1.23, "onset_of_direct_absorption_at_10_per_μm_eV": 4.89, "direct_absorption_at_589_nm_per_μm": 0, "efficiency_of_an_ideal_solar_cell_0.5_μm_thick_by_direct_absorption_percent": 0.8}, "structure": {"cell": {"a": 3.685, "c": 36.643}, "sites": [["Mg", "3a", 0, 0, 0], ["Al", "6c", 0, 0, 0.2369], ["S", "6c", 0, 0, 0.1224], ["S", "6c", 0, 0, 0.2957]], "relaxed_in": "r²SCAN+rVV10", "starting_structure": "a calculated one from the Materials Project"}, "ground_state": {"method": "r²SCAN+rVV10", "program": "dft", "energy_above_hull_meV_per_atom": 38, "magnetic_order": "none"}, "notes_on_the_results": {"notes": ["Every transition is moved up by 0.43 eV, which makes the least direct gap 3.17 eV, as in HSE06. The band gap in HSE06 is 2.98 eV, and without phonons nothing is absorbed between the two.", "The transition across r²SCAN+rVV10's least direct gap, at Γ, is weak: its Kane energy 2|p|²/m is 0.62 eV, as a mean over polarisations (0.93 across c and 0.00 along c). That is summed over the 2 transitions within about 0.03 eV of the lowest. The first transition at that point whose mean Kane energy is 1 eV or more lies 1.28 eV higher.", "Direct absorption that is under 1 per μm, but can still matter in a thick piece, begins at the least direct gap of 3.17 eV.", "Some polarisation reaches 1 per μm at 4.13 eV, and at 4.42 eV all of them do, a spread of 0.29 eV. By axis, it is first reached at 4.13 eV across c and 4.42 eV along c. In between, the strongest absorption falls back to 1.7 per μm, at 4.42 eV.", "Up to 10 eV, the mean ε₂, smoothed, has peaks of 13 at 6.9 eV and 10 at 8.0 eV.", "Sunlight (AM1.5G) offers 2.0 mA/cm² above the band gap of 2.98 eV, of which a film 500 nm thick on a mirror, with no reflection at its front, absorbs 0.3 by direct transitions. With only the radiative loss of a perfect absorber with that gap, a film's efficiency would be 0.8%.", "The remaining notes are on the crystal's structure and ground state.", "The crystal lies 38 meV per atom above another structure of this formula, a measured one (COD 1536643) in space group Pnma."]}, "run_times": {"this_property": ["HSE06 single point with band energies (7 atoms, 100 k-points, bands at 2 k-points): 10 s on 16 vCPUs (AMD EPYC).", "r²SCAN+rVV10 single point with independent-particle optics, 2 runs (7 atoms, 128 k-points): 9 s (1 k-point for the optics, 14 empty bands) and 37 s (29 empty bands) on 4 vCPUs (AMD EPYC).", "Together these used 5.7 vCPU-minutes."]}}